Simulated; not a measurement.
{"formula": "Y2Ni2Pt5Cu", "space_group": "P4/mbm", "property": "magnetic ground state among collinear orders", "method": {"name": "r²SCAN", "program": "dft", "known_error": "On metals of V to Ni other than oxides and halides in our tests, it told rightly whether a magnet has a net moment or is an antiferromagnet in 82 of 96, made strong magnets' net moments 14% too large on average, and gave moments to 13 of 22 that have no magnetic order. Its competing phases and elements may have used any of our builds. Put on one zero, their energies agreed within 0.13 meV per atom in nine of ten, but about one magnetic run in fifty ended in another state."}, "notes": ["The moments are spins alone, and a site's is that within a sphere whose radius is about 0.4 of its atom's shortest bond.", "A label such as Pt1 counts that element's sites, in the structure's order.", "The values with spin–orbit coupling rest on a further run, with no atom moved and the spins started along c. All the others leave it out.", "Moments that are too large can reverse the polarisation's sign, as they do in iron.", "In our tests r²SCAN made most magnetic metals' net moments too large, a few by over half. A weak moment can be several times too large, and even a large one may not be real."], "caution": "Some of these results are doubtful; see the notes after them.", "structure": {"cell": {"a": 9.114, "c": 3.883}, "sites": [["Y", "4g", 0.1761, 0.6761, 0], ["Ni", "4g", 0.3764, 0.8764, 0], ["Pt", "2c", 0, 0.5, 0.5], ["Pt", "8j", 0.0655, 0.2033, 0.5], ["Cu", "2a", 0, 0, 0]], "relaxed_in": "r²SCAN", "starting_structure": "a calculated one from the Alexandria database"}, "values": {"magnetic_order": "ferromagnetic", "kind_of_order_is_decided_in_this_method": true, "net_moment_μB_per_formula_unit": 1.31, "magnetisation_T": 0.095, "site_moments_μB": {"Ni": 0.48, "Pt1": 0.11, "Pt2": 0.11, "Cu": 0.04}, "spin_polarisation_at_fermi_level_percent": -44, "with_spin_orbit": {"sizes_of_spin_moments_μB": {"Ni": 0.46}, "net_spin_moment_μB_per_formula_unit": 1.27}, "without_it_on_the_same_k_points": {"sizes_of_spin_moments_μB": {"Ni": 0.48}, "net_spin_moment_μB_per_formula_unit": 1.3}, "list_of_orders": [{"order": "parallel spins", "energy_meV_per_magnetic_atom": 0}, {"order": "spins opposed in none of the Ni–Ni pairs at 3.19 Å, none at 3.88 Å, half at 5.11 Å and all at 7.23 Å", "energy_meV_per_magnetic_atom": 18.5}, {"order": "spins opposed in all of the Ni–Ni pairs at 3.19 Å, none at 3.88 Å, half at 5.11 Å and none at 7.23 Å (0.3 μB on Ni)", "energy_meV_per_magnetic_atom": 25}, {"order": "spins opposed in all of the Ni–Ni pairs at 3.19 Å, none at 3.88 Å, half at 5.11 Å and all at 7.23 Å (0.3 μB on Ni)", "energy_meV_per_magnetic_atom": 28}]}, "ground_state": {"method": "r²SCAN", "program": "dft", "energy_above_hull_meV_per_atom": 37}, "notes_on_the_results": {"notes": ["By their coarse meshes of k-points, the list's energies can be several meV off.", "The polarisation is averaged over about 0.1 eV, and is negative since it favours the minority spin.", "This is the lowest state found from 11 collinear starts. The list's distances and energies, per Ni, are from rougher runs with fewer k-points, on the structure relaxed from parallel spins. With the two compared states relaxed and with the full k-points, the best other state lies 19.3 meV per Ni higher. The list leaves out further states, from +29 up."]}}